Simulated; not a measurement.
{"formula": "Ca6N3HBr2", "space_group": "P-3m1", "property": "spin–orbit splittings at the band edges", "method": {"name": "r²SCAN with spin–orbit coupling", "program": "dft", "known_error": "In our tests on 11 semiconductors with no atom heavier than tellurium, r²SCAN's split-off energies were typically 5% under the measured ones (in Carrier and Wei, arXiv:cond-mat/0403409), while its gaps are usually too narrow, and its spin splittings have had only one test against measurement (Sakano et al., arXiv:1205.3005)."}, "notes": ["The bands, and so the gap, were made self-consistent with spin–orbit coupling, with no atom moved.", "The crystal has an inversion, which with time reversal keeps every level twofold, so no band's spins are split.", "The remaining notes are on the crystal's structure and ground state.", "The gap in r²SCAN is typically 20 to 30% too narrow, by our tests."], "structure": {"cell": {"a": 3.659, "c": 19.532}, "sites": [["Ca", "2c", 0, 0, 0.2908], ["Ca", "2d", "1/3", "2/3", 0.0625], ["Ca", "2d", "1/3", "2/3", 0.5843], ["N", "1a", 0, 0, 0], ["N", "2d", "1/3", "2/3", 0.3531], ["H", "1b", 0, 0, 0.5], ["Br", "2d", "1/3", "2/3", 0.8234]], "relaxed_in": "r²SCAN", "starting_structure": "a calculated one, made by putting other elements into a structure from the Materials Project or the Crystallography Open Database and relaxing it with the learned potential PET-OMat"}, "values": {"r²SCAN_gap_without_the_coupling_eV": 2.67, "r²SCAN_gap_with_the_coupling_eV": 2.67, "valence_top_at": "L", "conduction_bottom_at": "L", "valence_spin_splitting_meV": 0, "valence_spin_splitting_coefficient_α_eV_Å": 0, "conduction_spin_splitting_meV": 0, "conduction_spin_splitting_coefficient_α_eV_Å": 0}, "ground_state": {"method": "r²SCAN", "program": "dft", "energy_above_hull_meV_per_atom": 6, "magnetic_order": "none"}, "notes_on_the_results": {"notes": ["Without the coupling, neither edge is a threefold level that lies clear of the other bands, so no split-off energy is given."]}, "run_times": {"this_property": ["r²SCAN+SOC single point with band energies (12 atoms, 98 k-points, with a search for the band edges over many further k-points): 10 s on 16 vCPUs (AMD EPYC)."]}}